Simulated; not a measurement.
{"property": "hyperfine couplings of a paramagnetic defect, as ESR and ENDOR would see them", "host": "silicon", "formula": "Si", "defect": "Ge on a site of Si next to Te on a site of Si", "symbol": "Ge_Si–Te_Si", "charge": 1, "spin_S": "1/2", "method": "Every coupling is calculated by DFT, and not measured, in the plane-wave PAW program VASP 6.6.1 (a patched build), with the tensors as in Szász, Hornos, Marsman and Gali (Phys. Rev. B 88, 075202). Each is under its method's name: the screened hybrid HSE06; DD-PBE0, an unscreened hybrid with a share of 1/ε∞ = 0.089 of exact exchange (with ε∞ from HSE06 in our DFT code); the meta-GGA r²SCAN; or the GGA PBEsol. With less exact exchange a trapped carrier tends to spread further. The cell has 216 sites, on r²SCAN's lattice from our DFT code, with the Γ point alone, a cutoff of 280 eV and the PAW files Ge_GW, Si_GW and Te_GW. The starting structure and the spin came from an earlier search over sites, shapes and spins, in r²SCAN and HSE06 in our DFT code. HSE06 relaxed it at that spin, aiming at forces under 0.05 eV/Å. Each method was then made self-consistent at that one structure and spin, from HSE06's orbitals. To show the one k-point's error, which is probably smaller in the hybrids, PBEsol was also run on a 2×2×2 Monkhorst–Pack mesh. It leaves out the frozen core's polarisation at Ge, Si and Te. No quadrupole coupling is given for Ge, as the field gradient there depends too much on the PAW file or on spin–orbit coupling. The calculation is scalar-relativistic, with no spin–orbit coupling, and so has no g shift and no orbital term. It has no vibrations either. Nuclear spins, moments and abundances are from EasySpin's table, after Stone (IAEA INDC(NDS)-0658 and 0650).", "lab_check": "For nuclei other than transition-metal guests' own, the method passed its check against 73 measured couplings of 45 centres: HSE06's median error in a coupling's size was 7%, with 65 within 30%. DD-PBE0's was 7%, r²SCAN's 10% and PBEsol's 19%. HSE06's median error in 16 measured quadrupole couplings' sizes was 8%, and 58 of 71 centres had the point group of their source's model. Signs weren't checked, and many of the measured values were read from abstracts or from others' tables. Another 8 measured centres have no finished calculation.", "known_error": "In tests in HSE06 on a few centres, the largest coupling of the atom with the most spin changed by up to 7% in a cell twice as large (5 centres, in SiC, AlN, Si₃N₄ and HfO₂), by up to 3% with a higher cutoff and finer grids (9 centres), and by under 1% when relaxed further (10). In the first two of those tests, weaker couplings changed by up to 11% and 6%. All of those were at the Γ point. For five more centres in smaller cells of InGaZnO₄, In₂O₃ and ZnO, three of them at a mean-value point, the higher cutoff and finer grids changed none by over 4%. In narrower gaps the spin reaches further, and the errors are larger: for Se⁺ in Si, in PBEsol, 512 sites on a mesh changed the nearest Si's coupling by about 20%, and a weaker one by over a factor of two. Each PAW file was tested on a few small radicals or free ions, against all-electron X2C in PySCF in the same functional, with the coupling's operator by our own code. Each isotope below has VASP's error in a for the worst test with s-like spin, and for the worst with pure p or d spin, whose a comes from polarisation alone, where there was such a test. Those errors are percentages of the all-electron HSE06 value, and a positive one lies on the side away from zero. With p or d spin, much of r²SCAN's and PBEsol's difference from HSE06 in a is this error in the core's treatment, so b and the atoms' spins compare the functionals more fairly. The field gradients weren't tested in that way. Quadrupole couplings of B, Zn, Ga, Ge and In may be somewhat off. Searching 61 defects again, with three times the random moves, found a lower state at 7 of their 183 stable charges (4%).", "definitions": "Couplings are for H = S·A·I, with the state's whole spin S, and include the sign of the isotope's magnetic moment. The isotropic part a is the contact term. The axial part b is half of the dipolar principal value of largest size, so an axial tensor has a + 2b along its axis and a − b across it. At g = 2, 28.0 MHz splits a line by 1 mT. Vzz is the electric field gradient's principal value of largest size, and η is |Vxx − Vyy|/|Vzz|. In the methods other than HSE06, b and Vzz are from the principal values whose axes lie nearest to HSE06's. An atom's spin is the net spin, in electrons, of all the space that is nearer to it than to any other atom, so a vacancy's is shared among its neighbours. The parts by angular momentum are those within its PAW sphere, which misses much of a diffuse orbital and can take in some of a neighbour's. Places are in Å from the defect's middle. They and the axes are in the Cartesian frame of the primitive cell below. A small v is a vacancy.", "notes": ["In HSE06 20% of the net spin lies on the half of the cell's atoms that are furthest from the defect and from its main spins, so its couplings probably depend on the cell's size.", "In PBEsol the largest coupling of the atom with the most spin differs between the one k-point and the mesh by 34% of the larger, so the other methods' values may be rough too."], "structure_in_HSE06": {"in_words": "One Ge lies 0.35 Å from a 4-fold site of Si, with 3 Si at 2.37 to 2.38 Å and 1 Te at 2.73 Å. One Te lies on a 4-fold site of Si, with 3 Si at 2.63 to 2.64 Å and 1 Ge at 2.73 Å. Those two atoms are 2.73 Å apart.", "atoms_as_element_x_y_z_spin": ["Ge 0.78 -0.80 -0.78 0.09", "Te -0.78 0.80 0.78 0.01", "Si 2.02 -2.02 0.84 0.01", "Si -0.84 -2.02 -2.01 0.01", "Si 2.01 0.82 -2.01 0.01", "Si -2.29 -0.73 2.29 0.08", "Si 0.74 2.31 2.32 0.08", "Si -2.32 2.31 -0.74 0.08"]}, "spin_on_all_atoms_by_element": {"HSE06": {"Ge": 0.09, "Si": 0.89, "Te": 0.01}, "DD-PBE0": {"Ge": 0.08, "Si": 0.9, "Te": 0.02}, "r²SCAN": {"Ge": 0.09, "Si": 0.9, "Te": 0.01}, "PBEsol": {"Ge": 0.07, "Si": 0.91, "Te": 0.02}, "PBEsol on the mesh": {"Ge": 0.07, "Si": 0.9, "Te": 0.03}}, "isotopes": {"¹²⁵Te": {"I": "1/2", "γ/2π_MHz/T": -13.545, "natural_abundance_percent": 7.07, "tests_on_radicals": {"with s-like spin": {"all_electron_a_in_HSE06_MHz": -3150, "VASP's_error_percent": {"HSE06": -4, "r²SCAN": -17, "PBEsol": 0}}, "with pure p spin": {"all_electron_a_in_HSE06_MHz": 307, "VASP's_error_percent": {"HSE06": 92, "r²SCAN": 212, "PBEsol": 50}}, "VASP's_error_in_b_in_HSE06_percent": 3}}, "⁷³Ge": {"I": "9/2", "γ/2π_MHz/T": -1.49, "Q_barn": -0.19, "natural_abundance_percent": 7.73, "tests_on_radicals": {"with s-like spin": {"all_electron_a_in_HSE06_MHz": -209, "VASP's_error_percent": {"HSE06": 1, "r²SCAN": -2, "PBEsol": 1}}, "with pure p spin": {"all_electron_a_in_HSE06_MHz": -60.2, "VASP's_error_percent": {"HSE06": -3, "r²SCAN": -14, "PBEsol": 0}}, "VASP's_error_in_b_in_HSE06_percent": 1}}, "²⁹Si": {"I": "1/2", "γ/2π_MHz/T": -8.465, "natural_abundance_percent": 4.6832, "tests_on_radicals": {"with s-like spin": {"all_electron_a_in_HSE06_MHz": -416, "VASP's_error_percent": {"HSE06": 1, "r²SCAN": -5, "PBEsol": 2}}, "with pure p spin": {"all_electron_a_in_HSE06_MHz": -145, "VASP's_error_percent": {"HSE06": 3, "r²SCAN": -15, "PBEsol": 8}}, "VASP's_error_in_b_in_HSE06_percent": -1}}}, "about_the_shells": "No symmetry was imposed on the runs. The approximate point group has those of the crystal's operations that keep the nearby atoms within 0.07 Å (0.2 Å in a flexible network, if its bonds match), and the main spins and their couplings within 15%, in HSE06 or on a mesh if one was run. Spins and tensors are averaged over it, since the supercell and its k-point often have less symmetry than the defect. Where they split like nuclei by more than that, the group found is too low. A shell is the nuclei of one element that lie about as far from the defect's middle and whose principal values match within about 5% of the largest, by symmetry or by chance. Its values are their mean, and its place, neighbours and axis are those of one of them. Only the defect's own atoms, those with the most spin and the most strongly coupled are given, and none that lies nearly as close to the defect's image in the next cell. The values are for one frozen structure, whose spin can be gathered on fewer atoms than ESR finds. A real centre that hops or tunnels between like distortions shows their average, and one on another of the host's sites may differ.", "approximate_point_group": "C3v", "shells": [{"nucleus": "¹²⁵Te", "count": 1, "role": "the defect's own", "place_Å": "-0.78 0.80 0.78", "from_the_nearest_atom_with_the_most_spin_Å": 2.73, "neighbours": "3 Si at 2.63 to 2.64 Å and 1 Ge at 2.73 Å", "spin_on_each_atom": {"HSE06": 0.015, "DD-PBE0": 0.019, "r²SCAN": 0.009, "PBEsol": 0.024, "PBEsol on the mesh": 0.027}, "spin_in_its_sphere_in_HSE06": {"s": 0.044, "p": -0.025, "d": 0.001}, "isotropic_a_MHz": {"HSE06": -3526, "DD-PBE0": -3256, "r²SCAN": -3324, "PBEsol": -2780, "PBEsol on the mesh": -2602}, "axial_b_MHz": {"HSE06": 2.92, "DD-PBE0": 1.2, "r²SCAN": 1.21, "PBEsol": 0.54, "PBEsol on the mesh": 0.02}, "principal_values_in_HSE06_MHz": [-3529, -3529, -3520]}, {"nucleus": "⁷³Ge", "count": 1, "role": "the defect's own and the one with the most spin in HSE06", "caution": "Some of these results are doubtful; see the notes after them.", "place_Å": "0.78 -0.80 -0.78", "neighbours": "3 Si at 2.37 to 2.38 Å and 1 Te at 2.73 Å", "spin_on_each_atom": {"HSE06": 0.091, "DD-PBE0": 0.083, "r²SCAN": 0.089, "PBEsol": 0.071, "PBEsol on the mesh": 0.07}, "spin_in_its_sphere_in_HSE06": {"s": 0.002, "p": 0.043}, "isotropic_a_MHz": {"HSE06": -2.46, "DD-PBE0": -1.11, "r²SCAN": -1.87, "PBEsol": -0.8, "PBEsol on the mesh": -4.96}, "axial_b_MHz": {"HSE06": -4.53, "DD-PBE0": -4.21, "r²SCAN": -4.62, "PBEsol": -3.6, "PBEsol on the mesh": -3.56}, "principal_values_in_HSE06_MHz": [-11.5, 2.07, 2.07], "axis_of_b_in_HSE06": "0.58 -0.58 -0.58", "notes_on_the_results": {"caution": ["Between the one k-point and the mesh, PBEsol differs by over a third in this shell's largest hyperfine coupling, so every method is rough there."]}}, {"nucleus": "²⁹Si", "count": 3, "place_Å": "0.74 2.31 2.32", "from_the_nearest_atom_with_the_most_spin_Å": 4.39, "neighbours": "3 Si at 2.33 to 2.34 Å and 1 Te at 2.64 Å", "spin_on_each_atom": {"HSE06": 0.082, "DD-PBE0": 0.078, "r²SCAN": 0.085, "PBEsol": 0.068, "PBEsol on the mesh": 0.066}, "spin_in_its_sphere_in_HSE06": {"s": 0.002, "p": 0.027, "d": 0.001}, "isotropic_a_MHz": {"HSE06": -8.85, "DD-PBE0": -7.22, "r²SCAN": -15.7, "PBEsol": -6.67, "PBEsol on the mesh": -12.5}, "axial_b_MHz": {"HSE06": -8.79, "DD-PBE0": -8.55, "r²SCAN": -9.45, "PBEsol": -7.33, "PBEsol on the mesh": -7.11}, "principal_values_in_HSE06_MHz": [-26.4, -0.07, -0.04], "axis_of_b_in_HSE06": "0.58 0.58 0.58"}, {"nucleus": "²⁹Si", "count": 3, "place_Å": "4.69 -4.69 0.78", "from_the_nearest_atom_with_the_most_spin_Å": 5.73, "neighbours": "4 Si at 2.35 to 2.36 Å", "spin_on_each_atom": {"HSE06": 0.005, "DD-PBE0": 0.005, "r²SCAN": 0.006, "PBEsol": 0.005, "PBEsol on the mesh": 0.006}, "spin_in_its_sphere_in_HSE06": {"s": 0.002, "p": 0.001}, "isotropic_a_MHz": {"HSE06": -18.1, "DD-PBE0": -17.6, "r²SCAN": -17.4, "PBEsol": -18.2, "PBEsol on the mesh": -14.2}, "axial_b_MHz": {"HSE06": -0.29, "DD-PBE0": -0.28, "r²SCAN": -0.31, "PBEsol": -0.24, "PBEsol on the mesh": -0.32}, "principal_values_in_HSE06_MHz": [-18.7, -17.9, -17.8], "axis_of_b_in_HSE06": "0.55 -0.55 0.63"}, {"nucleus": "²⁹Si", "count": 6, "place_Å": "-6.23 -4.68 0.78", "from_the_nearest_atom_with_the_most_spin_Å": 8.17, "neighbours": "4 Si at 2.35 to 2.36 Å", "spin_on_each_atom": {"HSE06": 0.005, "DD-PBE0": 0.005, "r²SCAN": 0.005, "PBEsol": 0.005, "PBEsol on the mesh": 0.006}, "spin_in_its_sphere_in_HSE06": {"s": 0.002, "p": 0.001}, "isotropic_a_MHz": {"HSE06": -16.5, "DD-PBE0": -16.5, "r²SCAN": -16.3, "PBEsol": -17.3, "PBEsol on the mesh": -13.3}, "axial_b_MHz": {"HSE06": -0.24, "DD-PBE0": -0.24, "r²SCAN": -0.26, "PBEsol": -0.22, "PBEsol on the mesh": -0.28}, "principal_values_in_HSE06_MHz": [-17.0, -16.3, -16.3], "axis_of_b_in_HSE06": "0.57 0.57 0.59"}, {"nucleus": "²⁹Si", "count": 3, "place_Å": "-6.24 6.23 0.78", "from_the_nearest_atom_with_the_most_spin_Å": 10.06, "neighbours": "4 Si at 2.35 to 2.36 Å", "spin_on_each_atom": {"HSE06": 0.005, "DD-PBE0": 0.005, "r²SCAN": 0.005, "PBEsol": 0.005, "PBEsol on the mesh": 0.006}, "spin_in_its_sphere_in_HSE06": {"s": 0.002, "p": 0.001}, "isotropic_a_MHz": {"HSE06": -16.4, "DD-PBE0": -16.3, "r²SCAN": -16.2, "PBEsol": -17.2, "PBEsol on the mesh": -13.3}, "axial_b_MHz": {"HSE06": -0.26, "DD-PBE0": -0.27, "r²SCAN": -0.29, "PBEsol": -0.24, "PBEsol on the mesh": -0.3}, "principal_values_in_HSE06_MHz": [-17.0, -16.2, -16.1], "axis_of_b_in_HSE06": "-0.55 0.55 0.63"}, {"nucleus": "²⁹Si", "count": 3, "place_Å": "-0.78 -4.69 0.78", "from_the_nearest_atom_with_the_most_spin_Å": 4.47, "neighbours": "4 Si at 2.36 Å", "spin_on_each_atom": {"HSE06": 0.002, "DD-PBE0": 0.002, "r²SCAN": 0.002, "PBEsol": 0.002, "PBEsol on the mesh": 0.003}, "spin_in_its_sphere_in_HSE06": {"s": 0.002}, "isotropic_a_MHz": {"HSE06": -15.2, "DD-PBE0": -15.4, "r²SCAN": -15.3, "PBEsol": -17.6, "PBEsol on the mesh": -12.8}, "axial_b_MHz": {"HSE06": 0.1, "DD-PBE0": 0.09, "r²SCAN": 0.12, "PBEsol": 0.07, "PBEsol on the mesh": 0.07}, "principal_values_in_HSE06_MHz": [-15.4, -15.3, -15.0], "axis_of_b_in_HSE06": "0.71 0.00 0.71"}, {"nucleus": "²⁹Si", "count": 3, "place_Å": "0.59 -3.34 -3.34", "from_the_nearest_atom_with_the_most_spin_Å": 3.61, "neighbours": "4 Si at 2.35 to 2.36 Å", "spin_on_each_atom": {"HSE06": 0.008, "DD-PBE0": 0.008, "r²SCAN": 0.008, "PBEsol": 0.008, "PBEsol on the mesh": 0.007}, "spin_in_its_sphere_in_HSE06": {"d": 0.001}, "isotropic_a_MHz": {"HSE06": -5.48, "DD-PBE0": -5.13, "r²SCAN": -5.35, "PBEsol": -4.5, "PBEsol on the mesh": -4.12}, "axial_b_MHz": {"HSE06": 0.27, "DD-PBE0": 0.21, "r²SCAN": 0.28, "PBEsol": 0.14, "PBEsol on the mesh": 0.11}, "principal_values_in_HSE06_MHz": [-6.01, -5.51, -4.94]}], "agreement_between_methods": {"about": "Each is against HSE06. The overlap is 1 − Σ|s − s′|/Σ(|s| + |s′|) over all atoms, and is 1 where their spins are the same. The counts and the mean are over the shells above that have a principal value of 5 MHz or more in HSE06, and the mean is of the changes' sizes, in the principal value whose axis lies nearest to that of HSE06's largest.", "DD-PBE0": {"overlap_of_the_atoms'_spins": 0.98, "shells_with_the_same_sign_of_a": "8 of 8", "same_strongest_shell": true, "mean_change_in_the_largest_principal_value_percent": 6}, "r²SCAN": {"overlap_of_the_atoms'_spins": 0.97, "shells_with_the_same_sign_of_a": "8 of 8", "same_strongest_shell": true, "mean_change_in_the_largest_principal_value_percent": 6}, "PBEsol": {"overlap_of_the_atoms'_spins": 0.94, "shells_with_the_same_sign_of_a": "8 of 8", "same_strongest_shell": true, "mean_change_in_the_largest_principal_value_percent": 14}}, "host_crystal": {"space_group": "Fd-3m", "primitive_cell_Å": ["0.0000 2.7221 -2.7221", "-2.7221 -2.7221 0.0000", "0.0000 2.7221 2.7221"], "supercell_matrix": [[-3, -6, -3], [-3, 0, 3], [-3, 0, -3]], "nearest_image_Å": 16.3}, "run_times": ["a rough start in PBEsol or PBEsol+U, an HSE06 relaxation, and the couplings in HSE06 and then in the three other methods, and in PBEsol on a mesh, in VASP (216 atoms): 4,097 s on 32 vCPUs (AMD EPYC)."]}